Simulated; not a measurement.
{"formula": "MoNi6Pd", "space_group": "P4/mmm", "property": "magnetic moments under pressure", "method": {"name": "r²SCAN, from cells of slightly less and more volume with the shape and atoms relaxed, at 0 K", "program": "dft", "known_error": "In our tests of r²SCAN on three strongly magnetic metals, the net moment's fall with pressure was within 12% of the measured one in two of them, but three times too small in YFe₂, and in 29 crystals whose d ln m/d ln V was 1 or more, another meta-GGA found no magnetic order in half, and typically differed by a factor of two in the rest."}, "notes": ["The remaining notes are on the crystal's structure and ground state.", "r²SCAN can give a metal moments that are too large, or that the real one lacks, and can choose the wrong order."], "structure": {"cell": {"a": 3.596, "c": 7.188}, "sites": [["Mo", "1a", 0, 0, 0], ["Ni", "1c", 0.5, 0.5, 0], ["Ni", "1d", 0.5, 0.5, 0.5], ["Ni", "4i", 0, 0.5, 0.241], ["Pd", "1b", 0, 0, 0.5]], "relaxed_in": "r²SCAN", "starting_structure": "a calculated one from the Alexandria database"}, "values": {"log_moment_slope_with_log_volume": 4.39, "hydrostatic_bulk_modulus_GPa": 222}, "ground_state": {"method": "r²SCAN", "program": "dft", "energy_above_hull_meV_per_atom": 52, "magnetic_order": "antiferromagnetic"}, "notes_on_the_results": {"notes": ["With 2% less and more volume (steps of 0.02 in ln V), and the shape and atoms relaxed, in the same magnetic order, the pressure changes by +4.66 and −4.22 GPa, which is a bulk modulus of 222 GPa. Each 1% of volume changes a by 0.33% and c by 0.35%.", "The integral of the spin density's size, which is 0.11 μB per atom, changes by −9.40% when squeezed and by +8.15% when stretched, so d ln m/d ln V is 4.39."]}, "run_times": {"this_property": ["r²SCAN relaxation in a fixed cell, 6 runs (16 atoms, 504 k-points, spin-polarised): from 51 s (2 steps) to 72 s (3 steps) on 16 vCPUs (AMD EPYC), summing to 6.2 min."]}}